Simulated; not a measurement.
{"formula": "YMg2Ag2Sn2", "space_group": "R-3m", "property": "plasma frequency and Fermi velocity", "method": {"name": "r²SCAN", "program": "The DFT code and BoltzTraP2 26.3.1", "known_error": "In our tests on 28 metals, its plasma frequencies missed the measured ones by 13% in the median and were mostly too high, most of all in the magnets Fe and FeSn, at 1.7 and 2.6 times the measured."}, "notes": ["BoltzTraP2 interpolated the bands from 144 irreducible k-points. The sums over the Fermi surface are at 300 K, without spin–orbit coupling. The plasma frequency is Drude's, unscreened. All electrons are taken to have one mean free path λ, which isn't calculated. Correlations that make electrons heavier are left out."], "structure": {"cell": {"a": 4.625, "c": 24.924}, "sites": [["Y", "3a", 0, 0, 0], ["Mg", "6c", 0, 0, 0.1384], ["Ag", "6c", 0, 0, 0.4411], ["Sn", "6c", 0, 0, 0.2641]], "relaxed_in": "r²SCAN", "starting_structure": "a calculated one from the Alexandria database"}, "values": {"plasma_frequency_eV": 4.41, "rms_fermi_velocity_1e5_m_per_s": 7.82, "resistivity_times_mean_free_path_1e-16_ohm_m2": 21.8, "lowest_plasma_frequency_eV": 4.36, "highest_plasma_frequency_eV": 4.43, "resistivity_times_mean_free_path_along_best_axis_1e-16_ohm_m2": 20.5, "resistivity_times_mean_free_path_along_worst_axis_1e-16_ohm_m2": 22.4}, "ground_state": {"method": "r²SCAN", "program": "dft", "energy_above_hull_meV_per_atom": 44, "magnetic_order": "none"}, "notes_on_the_results": {"notes": ["The plasma frequency is 4.43 eV in the ab plane and 4.36 along c, with a root mean square of 4.41. On their own k-mesh, these sums have 0.27 states per eV and atom at the Fermi level.", "The resistivity times λ is 22.4 × 10⁻¹⁶ Ω m² in the ab plane and 20.5 along c, with a harmonic mean of 21.8."]}, "run_times": {"this_property": ["r²SCAN single point with band energies, 2 runs (7 atoms, 338 k-points): 14 s (bands at 58 k-points) and 21 s (bands at 144 k-points) on 4 vCPUs (AMD EPYC).", "r²SCAN single point with band energies (7 atoms, 338 k-points, bands at 320 k-points): 14 s on 16 vCPUs (AMD EPYC).", "BoltzTraP2, band interpolation and Boltzmann transport, 2 runs (7 atoms): 9 s (4 bands, 58 irreducible k-points) and 9 s (5 bands, 144 irreducible k-points) on 4 vCPUs (AMD EPYC).", "Together these used 7.3 vCPU-minutes."]}}